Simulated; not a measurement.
{"formula": "Cu5AuAl2", "space_group": "Pbam", "property": "Bader charges", "method": {"name": "r²SCAN, with Bader's analysis of the density", "program": "our DFT code", "known_error": "In our tests on over 100 crystals, our DFT code's and VASP's mean charges of an element differed by 0.01 e in the median, and by about 0.3 e at most, in perchlorates, where our DFT code's match a calculation with all the electrons."}, "notes": ["Sites are numbered by element in the order of the structure's list, and are given only where an element's atoms differ by 0.05 e or more.", "A Bader charge is not an oxidation state: in a salt it's usually smaller, and in an alloy it also counts how the atoms share the space.", "Our own script averages the atoms' charges, and gives any maximum of the density on a bond between two like atoms of a non-metal or metalloid to those atoms.", "Electrons between the atoms, as in an electride, count as an atom's unless the density has a maximum there.", "The values leave out spin–orbit coupling."], "values": {"mean_charges_e": {"Cu": -0.36, "Au": -1.48, "Al": 1.64}, "charges_of_unlike_sites_e": {"Cu1": -0.3, "Cu2": -0.41, "Cu3": -0.33}, "mean_basin_volumes_Å3": {"Cu": 13.4, "Au": 21.7, "Al": 7.4}}, "structure": {"cell": {"a": 5.305, "b": 10.6, "c": 3.669}, "sites": [["Cu", "2a", 0, 0, 0], ["Cu", "4g", 0, 0.2464, 0], ["Cu", "4h", 0.2382, 0.869, 0.5], ["Au", "2c", 0, 0.5, 0], ["Al", "4h", 0.2437, 0.1286, 0.5]], "relaxed_in": "r²SCAN", "starting_structure": "a calculated one from the Alexandria database"}, "ground_state": {"method": "r²SCAN", "program": "our DFT code", "energy_above_hull_meV_per_atom": 21, "magnetic_order": "none"}, "run_times": {"this_property": ["Our DFT code, r²SCAN single point with Bader charges (16 atoms, 420 k-points): 24 s on 16 vCPUs (AMD EPYC)."]}}